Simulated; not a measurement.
{"title": "A matched pair for the selective deposition of Ru: RuCp₂, with EtOH as the inhibitor, on Cu(111) and on SiOCH", "precursor": "RuCp₂ [bis(cyclopentadienyl)ruthenium]", "inhibitor": "EtOH [ethanol]", "co-reactant": "H₂ [hydrogen]", "series": ["Selective deposition: each precursor, after EtOH [ethanol], on two surfaces. The first is bare Cu(111), and the second is methylated amorphous SiO₂ (a model of SiOCH), with 2.8 Si–CH₃ and 1.4 OH per nm²", "Selective deposition: RuCp₂ [bis(cyclopentadienyl)ruthenium], after each inhibitor, on two surfaces. The first is bare Cu(111), and the second is methylated amorphous SiO₂ (a model of SiOCH), with 2.8 Si–CH₃ and 1.4 OH per nm²"], "method": "Plane-wave PAW DFT, on periodic slabs. Learned potentials quenched any glass and proposed the poses and paths, and r²SCAN+rVV10 refined the lowest, so it gives the structures, bond lengths and charges. The other functionals' energies are single points on those structures, with hybrids only where the slab has a gap. A lower pose or path may exist, and only a few sorts of first reaction were searched. On a layer those were up to three sorts at what is left of the surface, and one attack on the inhibitor.", "known_errors": "Such calculations failed our test of whether they predict a measured selectivity. A kinetic rule, which we fixed beforehand, turned their energies into a call of growth on one surface, on the other, or with no selectivity. It was right for 22 of 50 published cases (44%), where always saying “no selectivity” is right for 25. Of the 25 selective cases it got 6 and had 3 backwards, and it called 9 of the other 25 selective. Where all the functionals agreed it was right for 19 of 38. On 24 further cases it got 11, as does that same guess. This tests the slabs, the energies and that rule together, and says nothing of any one energy's accuracy. The simpler comparisons of rates that are given here weren't tested themselves, and neither they nor the methods' agreement should be read as a forecast of whether or where a film grows. Each surface is one small, ideal patch, which is taken to stay as it is. A rate is that of the most reactive site that was found, however scarce, so a face with few such sites can seem as reactive as one with many. Steps, grain boundaries, dirt, later reactions, the precursor's decomposition in the gas and the growth of nuclei are left out, so a ratio of first steps' rates isn't a film's selectivity. This method's transition states missed our check against measurements: r²SCAN+rVV10 put 18 of 19, mostly of small molecules on silicon and metals, lower against the gas than experiments do, and was off by 0.38 eV on average (76% of their mean size, or 3.7 decades in a rate at 250 °C), and rev-vdW-DF2 by 0.30 eV (59%). A second check judged r²SCAN+rVV10's mean errors by pass marks that we fixed beforehand. Its measurements are mostly of small molecules, and its desorptions mostly of weakly bound ones, near 200 K. The 55 free-energy barriers to desorption from metals were 22% off, mostly too high, which passes, but is no better than guessing one value for all (rev-vdW-DF2 was 30% off, mostly too low, and misses). Without Au and Ag r²SCAN+rVV10's error is 32%, which would miss. The 31 on bare oxides and graphite were 18% off, which passes (rev-vdW-DF2 was 29% off, and misses). The 20 prefactors of desorption were 1.5 decades off, mostly too high, which only just passes, but is no better than guessing one value for all. The 16 free-energy barriers to a first reaction on metals were 26% off, mostly too low, which misses (rev-vdW-DF2 was 26% off, mostly too low, and misses). The 14 free-energy barriers to a layer's decomposition on metals were 51% off, mostly too high, which misses, and is no better than guessing one value for all (rev-vdW-DF2 was 50% off, and misses). The worst was four times too high, in a perfect layer that left its fragments no free site, and 3 more layers gave no value. The 10 chances that a precursor reacts at a collision were 4.2 decades off, too high in 8, which misses, and is no better than guessing one value for all (rev-vdW-DF2 was 4.0 decades off, too high in 8, and misses). About half of those references are our estimates from the dose that saturates a face, whereas the calculation is for its best site. The 12 chances that H₂ or CH₄ reacts at a collision with a metal were 1.6 decades off, too high in 12, which passes (rev-vdW-DF2 was 1.0 decades off, too high in 10, and passes). The 43 full layers' densities were 27% off, which misses. On metals the outcome was right for 42 of 43 molecules that react on heating, and 18 of 27 that leave whole, which misses. Another 5 of its slowest cases hadn't ended. No rate was checked for a precursor of Mo, Ru or Hf, on a native oxide, or for any precursor on a layer. The SiOCH slab may not be in its lowest form. ", "definitions": "Energies are electronic ones, in eV, with no zero-point term. A binding energy, a top and a reaction energy count from the surface and the molecule apart, and are negative where they lie lower. A reaction's top is its highest saddle, or what stands in for one, and its products may lie higher still. Its barrier is that top above the whole molecule's bound state, as it's given. No barrier was searched between that state and the gas or a path's start, so the desorption barrier is taken as the binding's size. A reaction's values are those of the site where its path was followed, and its product may lie lower at another. A table of the fastest reaction's rates takes each method's own fastest at each temperature. But on a layer each reaction's way in from the gas was followed too, and gives the top where it's the harder step. A layer's loss counts from the intact layer, with any co-reactant apart. It's that of one of the better-held molecules, so a weaker one may go sooner, and the last ones later. A method that has no value for it is given r²SCAN+rVV10's in the fates. Those and the uptakes are a freshly dosed layer's, before any co-reactant. A star marks what is bound to the surface, and ·H a molecule or ligand that has taken up a hydrogen.", "rates": {"about": "Rates are by transition-state theory, from each named method's energies on r²SCAN+rVV10's structures, with a value for each temperature. The spread is the range of the methods' logarithms. rev-vdW-DF2 and optB88-vdW are close kin, so their agreement shows little. Gases are ideal, with their translation, rigid rotation, symmetry number and spin. Calculated vibrations are r²SCAN+rVV10's harmonic ones, of the whole molecule and of the surface's light atoms that it engages. A small imaginary one counts as real, and any under 50 cm⁻¹ is raised to that. Estimated vibrations come from a rule of ours, which turns a gas's rigid motions into soft vibrations and is fitted to calculated ones, so their prefactors are only typical ones. On 919 calculated states, most of them outside that fit, it misses the free energy's thermal part by 12% on average (about 13-fold in a rate at 280 °C), and by far more with bulky ligands, so it's shifted to match a like calculated state where there is one. For a bulky precursor that is bonded or reacting on an insulator's layer, that shift instead comes from fits of ours to how tightly its structure is held, made on about 4,000 calculated states. With each face left out in turn, they miss those states' thermal part by 5% on average (about threefold in a rate at 250 °C). They're less sure in the most crowded states, and at a top that is no saddle. On a conductor's layer the same fits are used, and are less sure, since they were made on insulators. They're corrected there by half of their mean miss on the clean face, for that precursor or else for others. Every site is taken to cover 0.2 nm², to match the calculated one, to ignore its neighbours and to trap each molecule that strikes it while it's empty. Desorption follows from that by detailed balance. “At once” marks a constant over kT/h, about 10¹³ s⁻¹, where this theory fails and no spread is given. A reaction's rate is how fast an unreacted site is converted for good, if that were its only reaction. A product can fall back until its by-product leaves, or until a further step uses it up, which is assumed to take a second. Only the time that a site spends unreacted is counted, so a rate can exceed that step's. A layer's group that leaves as a molecule counts as lost only once it's in the gas. An H atom that splits off an arriving molecule on a metal is assumed not to return. The rate includes the wait for a molecule, so it can't exceed the collisions, and methods that all reach that limit may still differ on the barrier. Tunnelling, other conformers and a weakly bound molecule's free gliding are left out, so the spread isn't the whole error. These are single steps on an ideal face, and not rates of growth.", "celsius": [150, 250, 350], "pressures_Pa": {"precursor": 10, "inhibitor": 100, "co-reactant": 100}}, "surfaces": {"Cu(111)": {"is": "bare Cu(111)", "work_function_eV": {"r²SCAN+rVV10": 4.93}}, "SiOCH": {"is": "methylated amorphous SiO₂ (a model of SiOCH), with 2.8 Si–CH₃ and 1.4 OH per nm²", "note": "This is one patch of 1.5 nm² of one glass, whose sites differ from each other and from other patches'. It has strained small rings, and hollows about 5 Å deep. Its methyls are all on top, where a real low-k film also has them inside, and often pores.", "slab's_band_edges_from_the_vacuum_eV": {"r²SCAN+rVV10": {"highest_filled": -7.73, "lowest_empty": -1.43}, "HSE06-D3(BJ)": {"highest_filled": -8.57, "lowest_empty": -1.24}}}}, "precursor_on_the_clean_surfaces": {"Cu(111)": {"cell": "0.88 nm², 64 atoms before the gas, 4×4 k-points and 510 eV", "whole_molecule": {"shortest_distances_Å": {"its C to the face's Cu": 2.85}, "bader_charge_of_the_bound_molecule_e": 0.02, "binding_energy_eV": {"r²SCAN+rVV10": -0.81, "rev-vdW-DF2": -0.57, "optB88-vdW": -0.68, "spread": "0.24 eV (30%)"}, "vibrations": "calculated", "desorption": {"log10_prefactor_per_second_at_250_C": 15.9, "log10_rate_constant_per_second": {"r²SCAN+rVV10": [7.4, 9.0, 10.1], "rev-vdW-DF2": [10.3, 11.4, 12.1], "optB88-vdW": [8.9, 10.2, 11.1], "spread": [2.9, 2.4, 2.0]}}}, "fastest_reaction_by_r²SCAN+rVV10_at_250_C": {"equation": "RuCp₂ → C₁₀H₉Ru* + H*, by C–H scission", "doubts": ["Some of these results are doubtful; see the notes after them."], "sort": "scission of one of its C–H bonds", "lengths_at_its_top_Å": {"C–H, parting": 1.71}, "bader_charge_of_the_gas's_atoms_at_its_end_e": -0.64, "barrier_eV": {"r²SCAN+rVV10": 1.03, "rev-vdW-DF2": 1.03, "optB88-vdW": 1.08, "spread": "0.05 eV (5%)"}, "top_eV": {"r²SCAN+rVV10": 0.22, "rev-vdW-DF2": 0.47, "optB88-vdW": 0.4, "spread": "0.25 eV (114%)"}, "reaction_energy_eV": {"r²SCAN+rVV10": -0.73, "rev-vdW-DF2": -0.23, "optB88-vdW": -0.27, "spread": "0.50 eV (68%)"}, "vibrations": "calculated", "log10_prefactor_per_second_at_250_C": 12.3, "notes_on_the_results": {"doubts": ["By r²SCAN+rVV10 at 250 °C its H could return within a second, so its rate holds only if that H is carried off.", "Its reaction energy is that of a lower form of the product, to which no way was calculated."]}}, "log10_rate_of_the_fastest_reaction_per_site_per_second": {"r²SCAN+rVV10": [-1.4, -1.1, -0.9], "rev-vdW-DF2": [-4.4, -3.5, -2.8], "optB88-vdW": [-3.6, -2.8, -2.3], "spread": [3.0, 2.4, 1.9]}, "other_reactions": [{"equation": "RuCp₂ → Ru(C₅H₅)* + C₅H₅*", "doubts": ["Some of these results are doubtful; see the notes after them."], "r²SCAN+rVV10": {"reaction_energy_eV": -0.65}, "notes_on_the_results": {"doubts": ["Its saddle is very loose, or another motion's."]}}]}}, "inhibitor_on_the_clean_surfaces": {"Cu(111)": {"cell": "0.88 nm², 64 atoms before the gas, 4×4 k-points and 540 eV", "whole_molecule": {"shortest_distances_Å": {"its O to the face's Cu": 2.19}, "bader_charge_of_the_bound_molecule_e": 0.0, "binding_energy_eV": {"r²SCAN+rVV10": -0.65, "rev-vdW-DF2": -0.46, "optB88-vdW": -0.53, "spread": "0.19 eV (29%)"}, "vibrations": "calculated", "desorption": {"log10_prefactor_per_second_at_250_C": 15.9, "log10_rate_constant_per_second": {"r²SCAN+rVV10": [9.3, 10.6, 11.4], "rev-vdW-DF2": [11.5, 12.3, 12.9], "optB88-vdW": [10.6, 11.7, 12.3], "spread": [2.2, 1.7, 1.5]}}}, "fastest_reaction_by_r²SCAN+rVV10_at_250_C": {"equation": "EtOH → OEt* + H*, by O–H scission", "doubts": ["Some of these results are doubtful; see the notes after them."], "sort": "scission of its O–H bond", "lengths_at_its_top_Å": {"O–H, parting": 1.39}, "bader_charge_of_the_gas's_atoms_at_its_end_e": -0.89, "barrier_eV": {"r²SCAN+rVV10": 1.13, "rev-vdW-DF2": 1.17, "optB88-vdW": 1.22, "spread": "0.09 eV (8%)"}, "top_eV": {"r²SCAN+rVV10": 0.48, "rev-vdW-DF2": 0.71, "optB88-vdW": 0.69, "spread": "0.23 eV (48%)"}, "vibrations": "calculated", "log10_prefactor_per_second_at_250_C": 12.9, "notes_on_the_results": {"doubts": ["By r²SCAN+rVV10 at 250 °C its H could return within a second, so its rate holds only if that H is carried off.", "Its reaction energy is that of a lower form of the product, to which no way was calculated."]}}, "log10_rate_of_the_fastest_reaction_per_site_per_second": {"r²SCAN+rVV10": [-2.1, -1.3, -0.7], "rev-vdW-DF2": [-4.8, -3.4, -2.5], "optB88-vdW": [-4.6, -3.3, -2.4], "spread": [2.7, 2.1, 1.8]}, "other_reactions": [{"equation": "EtOH → C₂H₅O* + H*, by C–H scission", "doubts": ["Some of these results are doubtful; see the notes after them."], "notes_on_the_results": {"doubts": ["Its reaction energy is that of a lower form of the product, to which no way was calculated."]}}]}, "SiOCH": {"whole_molecule": {"shortest_distances_Å": {"its O to the face's H": 1.7, "its H to the face's O": 2.17}, "bader_charge_of_the_bound_molecule_e": 0.03, "binding_energy_eV": {"r²SCAN+rVV10": -0.77, "rev-vdW-DF2": -0.73, "optB88-vdW": -0.86, "HSE06-D3(BJ)": -0.78, "ωB97M-V": -0.77, "spread": "0.13 eV (17%)"}, "vibrations": "calculated", "desorption": {"log10_prefactor_per_second_at_250_C": 16.5, "log10_rate_constant_per_second": {"r²SCAN+rVV10": [8.6, 10.2, 11.2], "rev-vdW-DF2": [9.2, 10.6, 11.5], "optB88-vdW": [7.6, 9.3, 10.4], "HSE06-D3(BJ)": [8.6, 10.1, 11.1], "ωB97M-V": [8.6, 10.2, 11.2], "spread": [1.6, 1.3, 1.1]}}}, "fastest_reaction_by_r²SCAN+rVV10_at_250_C": {"equation": "OH* + EtOH → OEt* + H₂O", "sort": "condensation of its O–H with the face's O–H group", "lengths_at_its_top_Å": {"O–H, parting": 1.13, "Si–O, parting": 1.86, "H–O, forming": 1.32, "Si–O, forming": 1.79}, "barrier_eV": {"r²SCAN+rVV10": 1.24, "rev-vdW-DF2": 1.22, "optB88-vdW": 1.27, "HSE06-D3(BJ)": 1.33, "ωB97M-V": 1.32, "spread": "0.11 eV (9%)"}, "top_eV": {"r²SCAN+rVV10": 0.47, "rev-vdW-DF2": 0.49, "optB88-vdW": 0.41, "HSE06-D3(BJ)": 0.55, "ωB97M-V": 0.55, "spread": "0.14 eV (30%)"}, "reaction_energy_with_the_by_product_in_the_gas_eV": {"r²SCAN+rVV10": -0.18, "rev-vdW-DF2": -0.18, "optB88-vdW": -0.26, "HSE06-D3(BJ)": -0.2, "ωB97M-V": -0.22, "spread": "0.08 eV (44%)"}, "desorption_barrier_of_the_by_product_eV": {"r²SCAN+rVV10": 0.34, "rev-vdW-DF2": 0.3, "optB88-vdW": 0.35, "HSE06-D3(BJ)": 0.31, "ωB97M-V": 0.31, "spread": "0.05 eV (15%)"}, "vibrations": "calculated and estimated", "log10_prefactor_per_second_at_250_C": 11.6}, "log10_rate_of_the_fastest_reaction_per_site_per_second": {"r²SCAN+rVV10": [-2.8, -4.2, -3.4], "rev-vdW-DF2": [-5.5, -4.4, -3.6], "optB88-vdW": [-3.4, -3.6, -2.9], "HSE06-D3(BJ)": [-3.0, -4.7, -4.0], "ωB97M-V": [-2.8, -4.5, -4.0], "spread": [2.7, 1.1, 1.1]}, "other_reactions": [{"equation": "EtOH → OEt* + H*, by O–H scission, opening one of the face's Si–O bonds", "notes_on_the_results": {"doubts": ["At 250 °C its product mostly falls back."]}}]}}, "inhibitor_layers": {"Cu(111)": {"form": "a layer of C₂H₅O from EtOH, held by O–Cu bonds (EtOH → C₂H₅O* + ½ H₂)", "molecules_in_the_cell": 7, "molecules_per_nm2": 4.7, "height_Å": 4.3, "bonds_to_the_face": {"O–Cu": {"for_each_molecule": 3.0, "mean_Å": 2.03}}, "share_of_the_face_hidden_from_above": 0.85, "widest_opening_from_above_Å": 1.5, "widest_opening_with_one_missing_Å": 2.9, "energy_of_adding_the_first_eV": {"r²SCAN+rVV10": -0.61, "rev-vdW-DF2": -0.32, "optB88-vdW": -0.41, "spread": "0.29 eV (48%)"}, "loss_by_heat": {"equation": "C₂H₅O* → C₂H₄O + H*", "top_eV": {"r²SCAN+rVV10": 1.1, "rev-vdW-DF2": 1.02, "optB88-vdW": 1.06, "spread": "0.08 eV (7%)"}, "reaction_energy_with_the_by_product_in_the_gas_eV": {"r²SCAN+rVV10": 1.18, "rev-vdW-DF2": 0.93, "optB88-vdW": 1.08, "spread": "0.25 eV (21%)"}, "vibrations": "calculated", "log10_rate_per_molecule_per_second": {"r²SCAN+rVV10": [2.8, 4.9, 6.3], "rev-vdW-DF2": [3.7, 5.6, 6.9], "optB88-vdW": [3.3, 5.3, 6.6], "spread": [0.9, 0.7, 0.6]}}, "loss_by_H₂": {"equation": "C₂H₅O* + H₂ → EtOH + H*", "top_eV": {"r²SCAN+rVV10": 0.42, "rev-vdW-DF2": 0.46, "optB88-vdW": 0.51, "spread": "0.09 eV (21%)"}, "reaction_energy_with_the_by_product_in_the_gas_eV": {"r²SCAN+rVV10": 0.17, "rev-vdW-DF2": 0.05, "optB88-vdW": 0.25, "spread": "0.20 eV (118%)"}, "vibrations": "calculated", "log10_rate_per_molecule_per_second": {"r²SCAN+rVV10": [-1.4, -0.4, 0.3], "rev-vdW-DF2": [-1.9, -0.8, -0.1], "optB88-vdW": [-2.5, -1.3, -0.5], "spread": [1.1, 0.9, 0.8]}}}, "SiOCH": {"doubts": ["Some of these results are doubtful; see the notes after them."], "height_Å": 2.4, "bonds_to_the_face": {"O–Si": {"for_each_molecule": 1.0, "mean_Å": 1.63}}, "hydrogen_bonds": {"the face's O–H to its O": {"for_each_molecule": 0.4, "mean_Å": 1.77}}, "share_of_the_face_hidden_from_above": 0.6, "widest_opening_from_above_Å": 4.0, "widest_opening_with_one_missing_Å": 4.1, "face's_protons_left_in_the_cell": {"O–H": 7}, "energy_of_adding_the_first_eV": {"r²SCAN+rVV10": -1.29, "rev-vdW-DF2": -1.25, "optB88-vdW": -1.39, "HSE06-D3(BJ)": -1.29, "ωB97M-V": -1.29, "spread": "0.14 eV (11%)"}, "notes_on_the_results": {"doubts": ["By r²SCAN+rVV10 this form wouldn't be taken up in 100 s at 100 Pa and then stay for a second, between 100 and 300 °C, so the layer may not form.", "Its first molecule's energy is -1.29 eV in r²SCAN+rVV10, where the separate calculation of its reactions on the clean face gave -0.85, at another site or in another pose or cell."]}}}, "precursor_on_a_full_layer": {"Cu(111)": {"note": "These take the layer as given, though r²SCAN+rVV10 doesn't show it to stay at 150 or 250 or 350 °C.", "cell": "1.48 nm², with 164 atoms in the slab and its layer, 2×2 k-points and a cutoff of 540 eV", "doubts": ["Some of these results are doubtful; see the notes after them."], "not_searched": ["The clean face's reaction RuCp₂ → Ru(C₅H₅)* + C₅H₅* wasn't searched here."], "whole_molecule": {"shortest_distances_Å": {"its C to an inhibitor's H": 2.58}, "height_of_its_Ru_above_the_undisturbed_layer's_highest_heavy_atom_Å": 2.5, "bader_charge_of_the_bound_molecule_e": 0.0, "binding_energy_eV": {"r²SCAN+rVV10": -0.55, "rev-vdW-DF2": -0.46, "optB88-vdW": -0.71, "spread": "0.25 eV (45%)"}, "vibrations": "estimated", "desorption": {"log10_prefactor_per_second_at_250_C": 16.3, "log10_rate_constant_per_second": {"r²SCAN+rVV10": [11.1, 12.1, 12.7], "rev-vdW-DF2": [12.2, 13.0, "at once"], "optB88-vdW": [9.2, 10.6, 11.5], "spread": [3.0, 2.4, null]}}}, "fastest_reaction_by_r²SCAN+rVV10_at_250_C": {"equation": "RuCp₂ → C₁₀H₉Ru* + H*, by C–H scission", "doubts": ["Some of these results are doubtful; see the notes after them."], "sort": "scission of one of its C–H bonds", "lengths_at_its_top_Å": {"C–H, parting": 1.59}, "barrier_eV": {"r²SCAN+rVV10": 1.66, "rev-vdW-DF2": 1.83, "optB88-vdW": 1.86, "spread": "0.20 eV (12%)"}, "top_eV": {"r²SCAN+rVV10": 1.11, "rev-vdW-DF2": 1.37, "optB88-vdW": 1.15, "spread": "0.26 eV (23%)"}, "reaction_energy_eV": {"r²SCAN+rVV10": 0.42, "rev-vdW-DF2": 0.88, "optB88-vdW": 0.69, "spread": "0.46 eV (110%)"}, "vibrations": "estimated", "log10_prefactor_per_second_at_250_C": 11.4, "notes_on_the_results": {"doubts": ["By r²SCAN+rVV10 at 250 °C its H could return within a second, so its rate holds only if that H is carried off.", "Its saddle wasn't followed down to the reactants and the products.", "The search moved inhibitors by up to 2.5 Å across the face, and the energies include that. No barrier to those moves was calculated, so the layer may block more than this shows."]}}, "log10_rate_of_the_fastest_reaction_per_site_per_second": {"r²SCAN+rVV10": [-13.3, -11.0, -9.4], "rev-vdW-DF2": [-16.5, -13.5, -11.5], "optB88-vdW": [-13.8, -11.4, -9.7], "spread": [3.2, 2.5, 2.1]}, "notes_on_the_results": {"doubts": ["The search moved inhibitors by up to 2.6 Å across the face, and the energies include that. No barrier to those moves was calculated, so the layer may block more than this shows."]}}, "SiOCH": "It wasn't calculated, since this layer isn't shown to stay at any of these temperatures, by any of the methods."}, "precursor_on_a_layer_with_one_molecule_missing": {"Cu(111)": {"note": "These take the layer as given, though r²SCAN+rVV10 doesn't show it to stay at 150 or 250 or 350 °C.", "cell": "1.48 nm², with 156 atoms in the slab and its layer, 2×2 k-points and a cutoff of 540 eV", "not_searched": ["The clean face's reaction RuCp₂ → Ru(C₅H₅)* + C₅H₅* wasn't searched here."], "whole_molecule": {"shortest_distances_Å": {"its H to the face's Cu": 2.65}, "height_of_its_Ru_above_the_undisturbed_layer's_highest_heavy_atom_Å": 1.3, "bader_charge_of_the_bound_molecule_e": -0.03, "binding_energy_eV": {"r²SCAN+rVV10": -0.72, "rev-vdW-DF2": -0.48, "optB88-vdW": -0.76, "spread": "0.28 eV (39%)"}, "vibrations": "estimated", "desorption": {"log10_prefactor_per_second_at_250_C": 16.3, "log10_rate_constant_per_second": {"r²SCAN+rVV10": [9.0, 10.4, 11.3], "rev-vdW-DF2": [11.9, 12.8, "at once"], "optB88-vdW": [8.6, 10.1, 11.0], "spread": [3.3, 2.7, null]}}}, "fastest_reaction_by_r²SCAN+rVV10_at_250_C": {"equation": "RuCp₂ → C₁₀H₉Ru* + H*, by C–H scission", "doubts": ["Some of these results are doubtful; see the notes after them."], "sort": "scission of one of its C–H bonds", "lengths_at_its_top_Å": {"C–H, parting": 1.73}, "barrier_eV": {"r²SCAN+rVV10": 1.66, "rev-vdW-DF2": 1.73, "optB88-vdW": 1.89, "spread": "0.23 eV (14%)"}, "top_eV": {"r²SCAN+rVV10": 0.93, "rev-vdW-DF2": 1.25, "optB88-vdW": 1.12, "spread": "0.32 eV (34%)"}, "vibrations": "estimated", "log10_prefactor_per_second_at_250_C": 11.8, "notes_on_the_results": {"doubts": ["By r²SCAN+rVV10 at 250 °C its H could return within a second, so its rate holds only if that H is carried off.", "Its saddle wasn't followed down to the reactants and the products.", "The search moved inhibitors by up to 2.5 Å across the face, and the energies include that. No barrier to those moves was calculated, so the layer may block more than this shows."]}}, "log10_rate_of_the_fastest_reaction_per_site_per_second": {"r²SCAN+rVV10": [-10.8, -8.8, -7.5], "rev-vdW-DF2": [-14.6, -11.9, -10.1], "optB88-vdW": [-13.0, -10.7, -9.0], "spread": [3.8, 3.1, 2.6]}}, "SiOCH": "It wasn't calculated, since this layer isn't shown to stay at any of these temperatures, by any of the methods."}, "comparison": {"about": "These are calculated steps on ideal slabs, and no forecast of whether or where a film grows, even where the methods agree. A rule that we built on such steps called 22 of 50 published cases of selective deposition rightly (44%), where always saying “no selectivity” gets 25. What follows comes from the same states as the rates above. The precursor's uptake is how often an empty site gains it for at least a second. Where the bound molecule stays that long, every collision is assumed to count, less any that a calculated saddle before that state turns back. Otherwise it's the collisions times the chance of its likeliest reaction that leaves its central atom there. It has a range where a product can fall back or carry that atom off, or where the whole molecule, if it ignored its neighbours, would fill most sites but leaves within a second, as the further step that uses that state up takes a second or no time. Where r²SCAN+rVV10 has a by-product leave within that second, its calculated exit is the further step, and gives no range. By our own criterion the inhibitor stays where a lone molecule takes the layer's form within 100 s at 100 Pa, and then can't return to the gas within a second. A form that loses an H to a metal, or an acidic one to a bare metallic nitride's N or a metal's adsorbed O (whose hop to the metal is assumed), stays instead unless it's over 0.2 eV uphill in free energy, with that H adsorbed or gone as H₂ at 0.1 Pa, and always where we lack the H's energy. The layer is then taken to be complete, unless heat removes one of its molecules, or takes one over the top of a scission on a metal (other than a β hydrogen's), within a second, which may only thin it, and the precursor then has no rate. Nor has it where a form that wouldn't last crosses such a top, or loses one of two fragments other than H, sooner than it returns to the gas. Otherwise, where no form stays the surface is taken to be clean, though a few molecules may still break there, and where only another form does, whose layer wasn't calculated, the precursor has no rate. A layer is full by our own cut-off on what a further molecule gains, and a missing molecule's site is as it was before the inhibitor came. Further bonds, cross-links and reactions of a molecule's leftover ligands are left out, and only a few sorts of loss were searched. A form that has given off a by-product is assumed not to return, though on a hydroxylated oxide it might, by taking a neighbouring OH's proton.", "the_inhibitor's_fate": {"Cu(111)": {"r²SCAN+rVV10": ["reacts too slowly to stay", "thins or decomposes", "thins or decomposes"], "rev-vdW-DF2": ["reacts too slowly to stay", "doesn't stay", "doesn't stay"], "optB88-vdW": ["reacts too slowly to stay", "reacts too slowly to stay", "doesn't stay"]}, "SiOCH": {"r²SCAN+rVV10": ["has no known fate (its layer's energies and a lone molecule's disagree)", "has no known fate (its layer's energies and a lone molecule's disagree)", "doesn't stay"], "rev-vdW-DF2": ["doesn't stay by the paths that were found", "has no known fate (its layer's energies and a lone molecule's disagree)", "doesn't stay"], "optB88-vdW": ["has no known fate (its layer's energies and a lone molecule's disagree)", "has no known fate (its layer's energies and a lone molecule's disagree)", "doesn't stay"], "HSE06-D3(BJ)": ["has no known fate (its layer's energies and a lone molecule's disagree)", "has no known fate (its layer's energies and a lone molecule's disagree)", "doesn't stay"], "ωB97M-V": ["has no known fate (its layer's energies and a lone molecule's disagree)", "has no known fate (its layer's energies and a lone molecule's disagree)", "doesn't stay"]}}, "log10_of_the_precursor's_uptake_on_Cu(111)_over_that_on_SiOCH": {"without the inhibitor": {"r²SCAN+rVV10": [18.2, 14.0, 11.1], "rev-vdW-DF2": [14.1, 10.6, 8.5], "optB88-vdW": [11.2, 8.3, 6.5], "spread": [7.0, 5.7, 4.6]}}, "at_250_C": {"the inhibitor": "By r²SCAN+rVV10, on Cu(111) the inhibitor thins or decomposes, and on SiOCH it has no known fate (its layer's energies and a lone molecule's disagree). On Cu(111) the layer's form lasts only if the H that it loses is carried off. On Cu(111) heat removes a better-held molecule of the layer in about 10^-5 s (C₂H₅O* → C₂H₄O + H*, +1.2 eV). What that leaves can differ from the calculated gap. On Cu(111) H₂ removes a better-held molecule of the layer in about 10^0 s (C₂H₅O* + H₂ → EtOH + H*, +0.2 eV). What that leaves can differ from the calculated gap. On SiOCH the inhibitor would react in about 10^4.2 s, so a longer dose or a slightly lower barrier would leave some of it. By rev-vdW-DF2, on Cu(111) it doesn't stay. By optB88-vdW, on Cu(111) it reacts too slowly to stay.", "without the inhibitor": "By r²SCAN+rVV10, on Cu(111) the precursor is taken up by reacting (RuCp₂ → C₁₀H₉Ru* + H*, by C–H scission), at about 10^-1 s⁻¹. On Cu(111) that holds only if the H that it loses doesn't return, which is unlikely unless it reacts further, as the step is uphill in free energy even with that H gone as H₂. On SiOCH the precursor is taken up by reacting (O–H* + RuCp₂ → O–Ru(C₅H₅)* + CpH), at under 10^-10 s⁻¹. On SiOCH that reaction may have an easier way than the one that is given, so the rate may be too low. Its calculated uptake is at least tenfold faster on Cu(111) by all 3 methods."}}, "run_times": {"about": "Measured hours of all the calculations that this pair draws on, most of which other records share. A card is a GPU.", "programs": ["dft", "dft", "PET-MAD-S 1.6.0", "dft-python", "simple-dftd3 1.7"], "r²SCAN+rVV10": {"core_hours": 1209.8}, "rev-vdW-DF2": {"core_hours": 184.49}, "optB88-vdW": {"core_hours": 202.61}, "HSE06-D3(BJ)": {"core_hours": 0.19, "card_hours": 0.1}, "ωB97M-V": {"core_hours": 0.5, "card_hours": 0.2}, "searches, and other runs": {"core_hours": 704.0, "card_hours": 0.26}}}